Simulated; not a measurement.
{"fragment": "(CH3)3CNH2", "formula": "C4H11N", "covered_by": "PF3*, 3 in the cell, or 3.0 a nm²", "face": "Rh(111)", "about": "Part of a network of reactions for the thermal atomic layer deposition of Rh on itself. The slab was cut from the crystal at rev-vdW-DF2's lattice (a = 3.811 Å), and is 6.6 Å thick, with its lowest 50% of atoms held. In rev-vdW-DF2's tests of this slab with Cl, CO and an adatom, a finer k-mesh than the energies' moved an energy of adsorption by up to 0.01 eV (0.6%), a wider cell (where the site was the same) by 0.04 eV (2.1%), and more held layers by 0.06 eV (3.0%), where the percentages are of those energies' mean size. The clean slab has no moment in rev-vdW-DF2, but r²SCAN+rVV10 has a magnetic state that is 3 meV an atom lower, which isn't used.", "method": "Plane-wave PAW DFT in our DFT code. rev-vdW-DF2 made the structures and vibrations, from starts that learned potentials proposed, and r²SCAN+rVV10, optB88-vdW and RPBE are single points on those structures. optB88-vdW is close kin to rev-vdW-DF2, so their agreement shows little. RPBE has no dispersion, so it binds large fragments too weakly, to the slab and to each other. A star marks what is adsorbed. Energies are electronic, with no zero-point energy unless they say so. PET-MAD ran with D3 dispersion. The slab is Rh64, with its lowest 32 atoms held, in a cell of 1.01 nm² by 25 Å, with a dipole correction. Its k-mesh is 2×2 shifted for structures and 3×3 shifted for energies, which are extrapolated from a Gaussian smearing of 0.2 eV. Each energy had a search for lower electronic states. rev-vdW-DF2's also tested for a magnet, and the other methods have spin only where it found one. In a bond or a structure the slab's atoms are marked (s) and the layer's (l), and z is from the slab's highest atom under the layer alone. Atoms count as bonded within 1.22 times the sum of their covalent radii plus 0.1 Å, and hollows of different stacking aren't told apart. Wavenumbers are with the slab held still, so by the reduced mass the stretch of a bond to one of its atoms is too low, by up to about half where that atom is much the lighter. The layer is held still too, so the stretch of a heavy atom's bond to one of its light atoms can be several times too low. The layer's copies are spectators, and whatever the equation names is added to them. Every structure has that same count, which stay whole on the slab but are arranged anew, and its energy is taken against the layer alone, as its own search arranged it, which needn't be the lowest way. What is added can squeeze the spectators into the rest of a small cell, which can cost more than on a wide face at this coverage. Only a metal atom that is added, bare or in a complex, may bond to spectators, and not if one of its ligands is their like. Any other bond to one counts as another species, and so as another step. Whether such a layer would form, or last at a process's temperature, isn't tested here.", "the_layer_alone_in_rev-vdW-DF2": {"copies_by_their_bonds": {"P to 1 Rh": 3}}, "known_errors": ["Against 9 binding energies of H, O and small molecules on Ru, Rh and Ir, derived from measurements, the mean absolute error was 0.33 eV (29% of the mean size) in rev-vdW-DF2, 0.49 (43%) in r²SCAN+rVV10, 0.33 (29%) in optB88-vdW and 0.29 (25%) in RPBE. In rev-vdW-DF2, all of them were too strong. RPBE's error is mostly that of NH₃ and two alkanes, which it binds too weakly or not at all. In rev-vdW-DF2, 7 differences between them of over 0.2 eV (0.61 on average) were 25% off, and 100% had the right sign. So rev-vdW-DF2 missed our pass mark (0.2 eV and 25%, with differences under 50% off and 85% right in sign). Trends between faces are barely tested. No measured case had a halogen, a precursor or a large ligand, or was on Mo or a compound.", "That check is of clean faces. Among spectators only two values were checked, water's binding among O on Ru and CO's barrier to burning among O on Rh (with 0.44 of a layer, against the measured 0.5), and the mean absolute error was 0.18 eV (20% of the mean size) in rev-vdW-DF2, 0.33 (37%) in r²SCAN+rVV10, 0.18 (21%) in optB88-vdW and 0.27 (30%) in RPBE. These are too few for a pass.", "A lower arrangement may exist. A fragment that is no step's reactant has seldom had such a start.", "Of 161 random states and tops on covered faces, a search twice as long from another seed found one lower by over 0.1 eV for 29 (18%), by 1.12 eV at most, and only a higher one for 25. It found one for 1 of the 2 that had none.", "In 14 random cases with no spin in the narrower cells, VASP's r²SCAN+rVV10 gave the saddles' heights over their two ends within 0.008 eV of this program's on average (1.0% of their mean size), and 0.04 eV at worst."], "search": "The learned potential PET-MAD relaxed 72 starts, and then 32 changes to the lowest. Another learned potential relaxed the lowest again. DFT relaxed 5 of the proposed structures.", "reaction": "(CH3)3CNH2(g) → (CH3)3CNH2*", "its_energy_eV": {"covered": {"rev-vdW-DF2": -1.68, "r²SCAN+rVV10": -1.91, "optB88-vdW": -1.84, "RPBE": -0.27, "range": "1.64 eV, 115% of their mean size (0.23 eV without RPBE)", "signs": "agree"}, "clean": {"rev-vdW-DF2": -1.44, "r²SCAN+rVV10": -1.67, "optB88-vdW": -1.51, "RPBE": -0.32}}, "rise_from_the_clean_face_eV": {"rev-vdW-DF2": -0.24, "r²SCAN+rVV10": -0.24, "optB88-vdW": -0.33, "RPBE": 0.05, "range": "0.38 eV, 177% of their mean size (0.09 eV without RPBE)", "signs": "differ, but only by RPBE's"}, "in_rev-vdW-DF2": {"bonded": "N to 1 Rh", "bonded_on_the_clean_face": "N to 1 Rh", "bonds_to_the_slab_Å": {"N14–Rh(s)": [2.16]}, "own_bonds_Å": {"C1–C5": 1.54, "C5–C6": 1.52, "C5–C10": 1.52, "C5–N14": 1.51}, "bader_charge_e": 0.24, "bader_charges_e": {"C1": 0.01, "C5": 0.31, "C6": 0.01, "C10": 0.01, "N14": -0.93}, "work_function_eV": {"the_layer_alone": 5.61, "with_it": 4.72}, "wavenumbers_cm-1": "56 61 71 106 130 196 224 272 282 325 361 404 434 529 614 735 857 910 921 939 989 1004 1095 1109 1168 1237 1304 1348 1350 1376 1412 1415 1419 1435 1451 1454 1553 2852 2872 2936 2973 2977 3004 3015 3018 3024 3271 3335", "to_the_nearest_spectators_Å": ["H16–F(l) 2.54", "H9–F(l) 2.75", "H15–F(l) 2.81"], "structure_Å": "C1 0.00 0.00 4.54; H2 -0.66 0.11 5.41; H3 0.50 -0.98 4.61; H4 0.77 0.79 4.58; C5 -0.82 0.10 3.24; C6 -1.85 -1.03 3.18; H7 -2.43 -0.97 2.24; H8 -2.55 -0.95 4.02; H9 -1.36 -2.01 3.22; C10 -1.48 1.47 3.14; H11 -2.19 1.62 3.96; H12 -0.73 2.28 3.17; H13 -2.05 1.55 2.19; N14 0.15 -0.06 2.10; H15 0.88 0.66 2.20; H16 0.64 -0.96 2.22; Rh(s) -0.25 -0.04 -0.03; F(l) 1.73 -3.18 2.81; F(l) -1.61 -4.73 2.94; F(l) 3.59 0.28 2.85"}, "run_times": ["a search for a fragment's layers with the learned potential PET-MAD (96 atoms): 1,648 s on 16 vCPUs (AMD EPYC).", "anneals by molecular dynamics, and relaxations with a learned potential, and not DFT (76 atoms): 96 s on one shared H100.", "relaxations with a learned potential, and not DFT, 2 runs (76 to 92 atoms): 1 to 2 s each on one shared H100.", "rev-vdW-DF2 relaxation of a slab in our DFT code, 10 runs (76 to 92 atoms): 60 to 534 s each on 16 vCPUs (AMD EPYC, Intel Xeon).", "rev-vdW-DF2 single point on a slab in our DFT code, with a search for lower electronic states, 4 runs (76 to 92 atoms): 34 to 503 s each on 16 vCPUs (AMD EPYC).", "a search for a fragment's poses with the learned potential PET-MAD (80 atoms): 501 s on 16 vCPUs (AMD EPYC).", "a search for a fragment's poses among spectators with the learned potential PET-MAD (92 atoms): 411 s on 16 vCPUs (AMD EPYC).", "r²SCAN+rVV10 single point on a slab in our DFT code, with a search for lower electronic states, 2 runs (76 to 92 atoms): 227 to 242 s each on 16 vCPUs (AMD EPYC, Intel Xeon).", "optB88-vdW single point on a slab in our DFT code, with a search for lower electronic states, 2 runs (76 to 92 atoms): 73 to 82 s each on 16 vCPUs (AMD EPYC).", "RPBE single point on a slab in our DFT code, with a search for lower electronic states, 2 runs (76 to 92 atoms): 60 to 70 s each on 16 vCPUs (AMD EPYC).", "rev-vdW-DF2 force constants of an adsorbate by finite differences in our DFT code, 3 runs (92 atoms): 408 to 627 s each on 16 vCPUs (AMD EPYC)."]}